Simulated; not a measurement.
{"formula": "Ba6Rh2Se", "space_group": "Pnnm", "property": "electric field gradients and quadrupole couplings", "method": {"name": "r²SCAN", "program": "dft", "known_error": "In our tests on 74 crystals, 83 quadrupole couplings of various elements lay typically 10% from the measured ones, and within 25% four times in five, though small ones can be far off."}, "notes": ["The gradients are for atoms at rest. Vzz is the tensor's principal value of largest size. A coupling is the size of eQVzz/h, for the isotope's tabulated quadrupole moment Q (Stone, IAEA, INDC(NDS)-0833, 2021). A site's number counts its element's sites in the structure's order."], "caution": "Some of these results are doubtful; see the notes after them.", "structure": {"cell": {"a": 7.485, "b": 7.975, "c": 13.233}, "sites": [["Ba", "4g", 0.2137, 0.1509, 0], ["Ba", "8h", 0.2478, 0.1849, 0.3287], ["Rh", "4e", 0, 0, 0.1827], ["Se", "2c", 0, 0.5, 0]], "relaxed_in": "r²SCAN", "starting_structure": "a calculated one from the Alexandria database"}, "values": {"sites": {"Ba1": {"Vzz_1e21_V_per_m2": -7.76, "asymmetry": 0.27, "Vzz_axis": "at 86° to its shortest bond (to Rh)", "isotope": "137Ba", "quadrupole_coupling_size_MHz": 44.3, "highest_NQR_line_MHz": 22.4}, "Ba2": {"Vzz_1e21_V_per_m2": 7.57, "asymmetry": 0.76, "Vzz_axis": "at 73° to its shortest bond (to Rh)", "isotope": "137Ba", "quadrupole_coupling_size_MHz": 43.2, "highest_NQR_line_MHz": 23.6}, "Rh": {"Vzz_1e21_V_per_m2": 1.13, "asymmetry": 0.96}, "Se": {"Vzz_1e21_V_per_m2": -3.64, "asymmetry": 0.48}}}, "ground_state": {"method": "r²SCAN", "program": "dft", "energy_above_hull_meV_per_atom": 73, "magnetic_order": "none", "kind_of_order_is_decided_in_this_method": false}, "notes_on_the_results": {"notes": ["At Rh and Se, a coarser mesh of k-points may change the gradient by up to a quarter, or by 0.04 × 10²¹ V/m² where it is small.", "Where the asymmetry is near 1, Vzz's sign and axis say little.", "The remaining notes are on the crystal's structure and ground state.", "The magnetic order is undecided, since the runs disagree on how the lowest states rank. No moments are counted, by the atomic spheres and the net moment, but the run that gives the ground state's energy is spin-polarised, which the real crystal may not be. Its spin density's absolute value adds up to 0.21 μB per atom. Other results here may be for a state without spin. A rougher run with a net moment of 2 μB held in the primitive cell lay 7.9 meV per atom lower, so a state with moments probably lies lower.", "One run lost its moments, probably by going astray, so a state with moments probably lies lower."]}, "run_times": {"this_property": ["r²SCAN single point with electric field gradients, 2 runs (18 atoms): 39 s (120 k-points) and 49 s (252 k-points) on 16 vCPUs (Intel Xeon)."]}}